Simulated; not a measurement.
{"formula": "NiAuZn6", "space_group": "C2/m", "property": "Mössbauer parameters", "of": {"nucleus": "197Au"}, "method": {"name": "r²SCAN", "program": "dft", "known_error": "Those of linear gold(I) were 11 to 38% too small, and those of square-planar gold(III) up to 1.9 mm/s off, most of all where the measured one is near zero."}, "notes": ["Spin–orbit coupling is left out, which can move the gradients at and beside Au. In our tests it moved some heavy elements' by next to nothing, and Bi's in Bi₂Se₃ by over half.", "Where the asymmetry is near 1, the signs and Vzz's axis say little."], "values": {"sites": {"Au": {"isomer_shift_mm_per_s": null, "quadrupole_splitting_mm_per_s": 0.92, "Vzz_1e21_V_per_m2": 7.78, "asymmetry": 0.86, "Vzz_axis": "at 72° to its shortest bond (to Zn)"}}}, "structure": {"cell": {"a": 11.774, "b": 4.356, "c": 4.773, "beta": 113.08}, "sites": [["Ni", "2a", 0, 0, 0], ["Au", "2d", 0, 0.5, 0.5], ["Zn", "4i", 0.1306, 0, 0.7079], ["Zn", "4i", 0.2373, 0, 0.3218], ["Zn", "4i", 0.3802, 0, 0.9067]], "relaxed_in": "r²SCAN", "starting_structure": "a calculated one from the Alexandria database"}, "ground_state": {"method": "r²SCAN", "program": "dft", "energy_above_hull_meV_per_atom": 88, "magnetic_order": "none"}, "notes_on_the_results": {"notes": ["The parameters are for atoms at rest. Velocities are for the γ ray of 77.3 keV. The splitting has the sign of eQVzz, for the ground level's tabulated quadrupole moment Q of +547 mb (Stone, IAEA, INDC(NDS)-0833, 2021).", "At Au the isomer shift comes out as +2.39 mm/s.", "By Löwdin's projections in the DFT code, Au's d orbitals hold 9.77 electrons, and dxy + dx²−y² − (dxz + dyz)/2 − dz² is −0.01, with z along the axis of Vzz. These counts move charge from anions to cations, so they compare only between sites with like neighbours, and to about 0.03 electron. A positive imbalance makes Vzz more positive, but uneven p orbitals, which aren't counted, often outweigh it.", "The isomer shift is against a source in Pt, from the density at the nucleus by a straight line that is fitted to the measured shifts of 12 sites. It misses those by nearly a fifth of their range, so the shift isn't given as a value."]}, "run_times": {"this_property": ["r²SCAN single point with electric field gradients (8 atoms, 3,840 k-points): 62 s on 16 vCPUs (Intel Xeon).", "r²SCAN single point with electric field gradients on a coarser k-mesh as a check (8 atoms, 1,620 k-points): 32 s on 4 vCPUs (Intel Xeon).", "r²SCAN single point (8 atoms, 864 k-points): 18 s on 16 vCPUs (Intel Xeon).", "Together these used 23 vCPU-minutes."]}}